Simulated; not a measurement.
{"formula": "C5H9N9", "space_group": "P2_1/m", "property": "effective masses", "method": {"name": "r²SCAN+rVV10 without spin–orbit coupling or phonons, as the bare bands' conductivity masses, averaged over each edge's carriers at 300 K", "program": "The DFT code and BoltzTraP2 26.3.1"}, "notes": ["A carrier's mass is the harmonic mean over directions.", "The distance to the next band is the least at one k-point, among the states within 0.1 eV of the edge.", "Coordinates of k are in the reciprocal axes of the conventional cell.", "The remaining notes are on the crystal's structure and ground state.", "In a crystal of molecules, the gap in r²SCAN+rVV10 was typically 35 to 45% narrower than by G₀W₀ in our tests."], "structure": {"cell": {"a": 3.652, "b": 19.088, "c": 5.655, "beta": 94.18}, "sites": [["C", "2e", 0.1472, 0.25, 0.0671], ["C", "4f", 0.1071, 0.5676, 0.2156], ["C", "4f", 0.5246, 0.6869, 0.6107], ["H", "2e", 0.3337, 0.25, 0.9248], ["H", "4f", -0.0249, 0.2036, 0.0518], ["H", "4f", -0.0141, 0.5209, 0.2878], ["H", "4f", 0.1006, 0.1007, 0.8754], ["H", "4f", 0.3078, 0.5532, 0.0904], ["N", "2e", 0.3476, 0.25, 0.3019], ["N", "4f", 0.2865, 0.6068, 0.4104], ["N", "4f", 0.3497, 0.6754, 0.3987], ["N", "4f", 0.4125, 0.5775, 0.6098], ["N", "4f", 0.4345, 0.1276, 0.258]], "relaxed_in": "r²SCAN+rVV10", "starting_structure": "a measured one from the Crystallography Open Database"}, "values": {"electron_mass_mₑ": 3.3, "electron_masses_by_direction_mₑ": {"along b": 2.4, "at 9° from [10−1]": 3.4, "at 23° from the normal to the bc plane": 5.0}, "electron_density_of_states_mass_mₑ": 3.0, "effective_density_of_conduction_states_at_300_K_per_cm3": 1.3e+20, "conduction_bottom_at": "zone-boundary point k = (0.5, 0, −0.5)", "distance_to_the_next_conduction_band_eV": 0.0, "hole_mass_mₑ": 3.5, "hole_masses_by_direction_mₑ": {"normal to the ab plane": 1.9, "along b": 3.5, "along a": 16}, "hole_density_of_states_mass_mₑ": 4.1, "effective_density_of_valence_states_at_300_K_per_cm3": 2.1e+20, "valence_top_at": "zone-boundary point k = (0.5, 0, 0)", "distance_to_the_next_valence_band_eV": 0.0}, "ground_state": {"method": "r²SCAN+rVV10", "program": "dft", "energy_above_hull_meV_per_atom": 295, "magnetic_order": "none"}, "notes_on_the_results": {"notes": ["The remaining notes are on the crystal's structure and ground state.", "Its volume ends 8% smaller than in the measured structure from which it began. The calculation leaves out thermal and zero-point expansion."], "on_the_method": {"known_error": "We have no test on crystals of molecules or on bands as narrow as its electrons' and holes', whose masses depend strongly on the functional, and whose real carriers often hop as small polarons."}}, "run_times": {"this_property": ["r²SCAN+rVV10 single point with band energies, 6 runs (46 atoms, 24 k-points): from 15 s (bands at 60 k-points) to 37 s (bands at 275 k-points) on 16 vCPUs (AMD EPYC), summing to 2.5 min.", "BoltzTraP2, band interpolation and Boltzmann transport (46 atoms, 6 bands, 679 irreducible k-points): 35 s on 4 vCPUs (AMD EPYC).", "Together these used 42 vCPU-minutes."]}}